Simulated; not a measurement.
{"formula": "Sr2Bi2Te5", "space_group": "P-3m1", "property": "refractive index and optical absorption", "method": {"name": "r²SCAN+rVV10 by independent particles, moved to HSE06's gap, without excitons, local fields, phonons or spin–orbit coupling", "program": "dft", "known_error": "In our test on PbTe, whose gap spin–orbit coupling nearly closes, this method falsely made it a solar cell of 28% efficiency."}, "notes": ["Local fields would lower the index and the absorption most for light polarised perpendicular to its layers. In our tests on four layered semiconductors, that index less the one within the layers was 0.2 to 0.6 too high, so a large birefringence may be half the real one, and a small one many times too small or of the wrong sign. If p, d or f levels of Bi and Te form a band edge, spin–orbit coupling mixes them, which can brighten a weak or forbidden transition, though not one that parity forbids, and can shrink the spread between polarisations.", "The onsets share the error of HSE06's gap. In our tests on 56 compounds of Tl, Pb or Bi, HSE06 without spin–orbit coupling missed the measured gap by 0.5 eV on average, and was usually too wide.", "The remaining notes are on the crystal's structure and ground state.", "Without spin–orbit coupling, the gap in r²SCAN+rVV10 of a compound of Pb, Bi or Po can be far wider than the real one, as it is in PbTe and Bi₂Te₃.", "With spin–orbit coupling a gap in r²SCAN+rVV10 is usually too narrow, so it needn't be nearer the real one than the gap without."], "caution": "Some of these results are doubtful; see the notes after them.", "structure": {"cell": {"a": 4.537, "c": 18.151}, "sites": [["Sr", "2d", "1/3", "2/3", 0.1095], ["Bi", "2c", 0, 0, 0.3306], ["Te", "1a", 0, 0, 0], ["Te", "2d", "1/3", "2/3", 0.4201], ["Te", "2d", "1/3", "2/3", 0.78]], "relaxed_in": "r²SCAN+rVV10", "starting_structure": "a calculated one, made by putting other elements into a structure from the Materials Project or the Crystallography Open Database and relaxing it with the learned potential PET-OMat"}, "values": {"refractive_index_at_long_wavelengths": 3.5, "electronic_permittivity": 12.3, "refractive_index_at_589_nm": 4.53, "refractive_index_at_589_nm_by_polarisation": {"across c": 4.73, "along c": 4.17}, "birefringence_at_long_wavelengths": 0.241, "birefringence_at_589_nm": 0.558, "abbe_number": null, "onset_of_direct_absorption_at_1_per_μm_eV": 1.45, "onset_above_band_gap_eV": 0.37, "onset_of_direct_absorption_at_10_per_μm_eV": 1.86, "direct_absorption_at_589_nm_per_μm": 24, "efficiency_of_an_ideal_solar_cell_0.5_μm_thick_by_direct_absorption_percent": 24.4}, "ground_state": {"method": "r²SCAN+rVV10", "program": "dft", "energy_above_hull_meV_per_atom": 36, "magnetic_order": "none"}, "notes_on_the_results": {"notes": ["Spin–orbit coupling takes much of HSE06's gap, so this spectrum, which lacks it, may be far from the real one.", "Every transition is moved up by 0.21 eV, which makes the least direct gap 1.08 eV, as in HSE06. That is also its band gap.", "The transition across r²SCAN+rVV10's least direct gap, at Γ, is weak: its Kane energy 2|p|²/m is 0.25 eV, as a mean over polarisations (0.00 across c and 0.76 along c). The first transition at that point whose mean Kane energy is 1 eV or more lies 0.52 eV higher.", "Direct absorption that is under 1 per μm, but can still matter in a thick piece, begins at the least direct gap of 1.08 eV.", "Some polarisation reaches 1 per μm at 1.29 eV, and at 1.54 eV all of them do, a spread of 0.25 eV. By axis, it is first reached at 1.54 eV across c and 1.29 eV along c.", "Up to 8 eV, the mean ε₂, smoothed, has peaks of 25 at 3.2 eV and 4.4 at 6.6 eV.", "Light of 589 nm lies above the direct gap, so the index there is the real part of a complex one, which we haven't tested and which can change fast with the wavelength. The mean index rises by 0.1531 from 656 to 486 nm, for an Abbe number of 22.9, which doesn't count, since the crystal absorbs at or near those wavelengths.", "Sunlight (AM1.5G) offers 44.6 mA/cm² above the band gap of 1.08 eV, of which a film 500 nm thick on a mirror, with no reflection at its front, absorbs 34.0. With only the radiative loss of a perfect absorber with that gap, a film's efficiency would be 24.4%.", "Spin–orbit coupling, which is left out, narrows the least direct gap by 0.98 eV, and may move the onsets by as much. A solar cell's efficiency could be far from this one.", "Spin–orbit coupling may invert these bands, which would make this spectrum's edge false."]}, "run_times": {"this_property": ["HSE06 single point (9 atoms, 72 k-points): 19 s on 16 vCPUs (AMD EPYC).", "r²SCAN+rVV10 single point with independent-particle optics, 2 runs (9 atoms, 144 k-points): 36 s (1 k-point for the optics, 26 empty bands) and 5.7 min (66 empty bands) on 4 vCPUs (AMD EPYC).", "Together these used 30 vCPU-minutes."]}}